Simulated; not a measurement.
{"formula": "Cs4Bi2O5", "space_group": "Cm", "property": "effective masses", "method": {"name": "r²SCAN+rVV10 without spin–orbit coupling or phonons, as the bare bands' conductivity masses, averaged over each edge's carriers at 300 K", "program": "The DFT code and BoltzTraP2 26.3.1", "known_error": "We have no test on bands as narrow as its holes', whose masses depend strongly on the functional, and whose real carriers often hop as small polarons, while in our tests the electrons' masses of 12 semiconductors were 8% off HSE06's."}, "notes": ["A carrier's mass is the harmonic mean over directions.", "The distance to the next band is the least at one k-point, among the states within 0.1 eV of the edge.", "Spin–orbit coupling on its heavy atoms can change the masses markedly.", "Coordinates of k are in the reciprocal axes of the conventional cell.", "The remaining notes are on the crystal's structure and ground state.", "Without spin–orbit coupling, a wide gap in r²SCAN+rVV10 of an oxide of Bi is typically within about 10% of the measured edge of absorption."], "values": {"electron_mass_mₑ": 1.3, "electron_masses_by_direction_mₑ": {"at 7° from [101]": 0.79, "at 20° from [10−1]": 1.3, "along b": 5.2}, "electron_density_of_states_mass_mₑ": 3.4, "effective_density_of_conduction_states_at_300_K_per_cm3": 1.6e+20, "conduction_bottom_at": "zone-boundary point k = (0.5, 0.5, −0.5)", "distance_to_the_next_conduction_band_eV": 0.31, "hole_mass_mₑ": 7.8, "hole_masses_by_direction_mₑ": {"at 3° from c": 4.6, "along b": 8.7, "at 3° from the normal to the bc plane": 19}, "hole_density_of_states_mass_mₑ": 12, "effective_density_of_valence_states_at_300_K_per_cm3": 1e+21, "valence_top_at": "zone-boundary point k = (0.5, 0.5, −0.5)", "distance_to_the_next_valence_band_eV": 0.13}, "structure": {"cell": {"a": 10.449, "b": 6.966, "c": 8.296, "beta": 99.58}, "sites": [["Cs", "2a", 0, 0, 0], ["Cs", "2a", 0.0148, 0, 0.5197], ["Cs", "2a", 0.3318, 0, 0.3596], ["Cs", "2a", 0.6608, 0, 0.6415], ["Bi", "2a", 0.3617, 0, 0.8469], ["Bi", "2a", 0.6626, 0, 0.1901], ["O", "2a", 0.5621, 0, 0.9482], ["O", "4b", 0.072, 0.2776, 0.2812], ["O", "4b", 0.3747, 0.2191, 0.6907]], "relaxed_in": "r²SCAN+rVV10", "starting_structure": "a calculated one from the Open Quantum Materials Database"}, "ground_state": {"method": "r²SCAN+rVV10", "program": "dft", "energy_above_hull_meV_per_atom": 28, "magnetic_order": "none"}, "run_times": {"this_property": ["r²SCAN+rVV10 single point with band energies, 5 runs (11 atoms, 36 k-points): from 11 s (bands at 261 k-points) to 47 s (bands at 320 k-points) on 16 vCPUs, summing to 2.1 min.", "r²SCAN+rVV10 single point with band energies (11 atoms, 36 k-points, bands at 2 k-points): 19 s on 4 vCPUs (Intel Xeon).", "BoltzTraP2, band interpolation and Boltzmann transport (11 atoms, 7 bands, 582 irreducible k-points): 7 s on 4 vCPUs (AMD EPYC).", "Together these used 36 vCPU-minutes."]}}